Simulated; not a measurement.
{"formula": "CuCr4VSe8", "space_group": "F-43m", "property": "electric field gradients and quadrupole couplings", "method": {"name": "r²SCAN", "program": "dft", "known_error": "In our tests on 74 crystals, none a known magnet or with a U, 83 quadrupole couplings lay typically 10% from the measured ones, but small ones can be far off, and in four salts with nearly degenerate d orbitals Fe's Mössbauer splittings were mostly 1.6 to 3 times too large."}, "notes": ["The gradients are for atoms at rest. Vzz is the tensor's principal value of largest size. A coupling is the size of eQVzz/h, for the isotope's tabulated quadrupole moment Q (Stone, IAEA, INDC(NDS)-0833, 2021). A site's number counts its element's sites in the structure's order.", "The gradients are those of the magnetic state, whose order, uneven filling of the orbitals or slight distortion can give a site a gradient or an asymmetry that the structure's symmetry forbids. Where it makes a site's atoms differ, the largest is given. An NQR line leaves out the hyperfine field of that order, which would split it.", "The remaining notes are on the crystal's structure and ground state.", "r²SCAN can choose the wrong magnetic order, or give one to a crystal that really has none."], "caution": "The crystal's structure or ground state is in some doubt; see the notes after the results.", "structure": {"cell": {"a": 10.51}, "sites": [["Cu", "4a", 0, 0, 0], ["Cr", "16e", 0.6281, 0.6281, 0.6281], ["V", "4c", 0.25, 0.25, 0.25], ["Se", "16e", 0.3837, 0.3837, 0.3837], ["Se", "16e", 0.8671, 0.8671, 0.8671]], "relaxed_in": "r²SCAN", "starting_structure": "a calculated one from the Open Quantum Materials Database"}, "values": {"sites": {"Cu": {"Vzz_1e21_V_per_m2": 0.0}, "Cr": {"Vzz_1e21_V_per_m2": -0.73, "asymmetry": 0.0, "Vzz_axis": "along ⟨111⟩", "isotope": "53Cr", "quadrupole_coupling_size_MHz": 2.66, "highest_NQR_line_MHz": 1.33}, "V": {"Vzz_1e21_V_per_m2": 0.0}, "Se1": {"Vzz_1e21_V_per_m2": 2.72, "asymmetry": 0.0}, "Se2": {"Vzz_1e21_V_per_m2": 3.08, "asymmetry": 0.0}}}, "ground_state": {"method": "r²SCAN", "program": "dft", "energy_above_hull_meV_per_atom": 19, "magnetic_order": "ferromagnetic"}, "notes_on_the_results": {"notes": ["Among the atoms of Cr, Vzz lies along 4 different directions.", "By Löwdin's projections, Cr's d orbitals hold 4.73 electrons, and dxy + dx²−y² − (dxz + dyz)/2 − dz² is −0.03, with z along the axis of Vzz. These counts move charge from anions to cations, so they compare only between sites with like neighbours, and to about 0.03 electron. A positive imbalance makes Vzz more positive, but uneven p orbitals, which aren't counted, often outweigh it.", "The remaining notes are on the crystal's structure and ground state.", "Without a U, the gap in r²SCAN of a compound with moments on an open d shell can be several times too narrow."]}, "run_times": {"this_property": ["r²SCAN single point with electric field gradients (14 atoms, 5×5×5 k-mesh, spin-polarised): 89 s on 4 vCPUs (AMD EPYC).", "r²SCAN single point (14 atoms, 5×5×5 k-mesh, spin-polarised): 1.9 min on 4 vCPUs (AMD EPYC).", "Together these used 14 vCPU-minutes."]}}